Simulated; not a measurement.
{"formula": "As2Te3", "space_group": "C2/m", "property": "point defect", "of": {"defect": "As on Te's site", "site": ["Te", "4i", 0.2787, 0, 0.336]}, "method": {"name": "HSE06 supercell at one k-point, with the atoms relaxed from where r²SCAN+rVV10 left them after a search in PBEsol, and corrected for its size, with r²SCAN+rVV10's changes of energy in a larger supercell of 100 atoms", "program": "VASP 6.6.1, with our DFT code for the band gap and the permittivities, and pydefect 0.10.1 for the correction", "known_error": "This sort of defect wasn't checked systematically, but donors' levels deeper than 0.1 eV were 0.3 eV from measured ones on average, and anion vacancies' 0.5 eV; those tests had no larger supercell and no relaxation in the hybrid."}, "notes": ["Only the nearest neighbours are listed, so longer bonds may be left out. An element's sites are numbered in the order in which the structure lists them.", "The remaining notes are on the crystal's structure and ground state.", "Without spin–orbit coupling, a narrow gap in r²SCAN+rVV10 of a compound of Sb, Te, Hg or Tl can be too wide as well as too narrow.", "With spin–orbit coupling a gap in r²SCAN+rVV10 is usually too narrow, so it needn't be nearer the real one than the gap without."], "caution": "Some of these results are doubtful; see the notes after them.", "structure": {"cell": {"a": 14.624, "b": 4.022, "c": 9.994, "beta": 94.77}, "sites": [["As", "4i", 0.1179, 0, 0.4386], ["As", "4i", 0.295, 0, 0.8586], ["Te", "4i", 0.1284, 0, 0.9681], ["Te", "4i", 0.2787, 0, 0.336], ["Te", "4i", 0.465, 0, 0.712]], "relaxed_in": "r²SCAN+rVV10", "starting_structure": "a measured one from the Crystallography Open Database"}, "values": {"host_band_gap_eV": 0.74, "stable_charges": [1, -1], "further_charges_may_be_stable": true, "transition_levels": [{"charges": "+1/-1", "above_valence_band_eV": 0.03, "below_conduction_band_eV": 0.71}]}, "ground_state": {"method": "r²SCAN+rVV10", "program": "our DFT code", "energy_above_hull_meV_per_atom": 0, "magnetic_order": "none"}, "notes_on_the_results": {"notes": ["Charges from +1 to −1 were calculated, in a supercell of 50 atoms whose images lie 10.0 Å apart. There, at one mean-value k-point, away from Γ, VASP relaxed 52 defect structures with PBEsol, and then, with r²SCAN+rVV10, the best at each charge that the defect held. A relaxation stops, often at its first step in the second functional, once it is predicted to gain under 4 meV more in the first or 8 meV in the second, and that gain is counted. One that runs out of steps may have up to 50 meV left. The size correction (after Kumagai and Oba) uses a static permittivity of 21 to 137 by axis. Each of three sites of Te had its own search through the charges. The numbers here are for the site Te2, on which the defect costs least in r²SCAN+rVV10, to within 0.05 eV, at a charge of +1.", "VASP then relaxed the perfect cell and three of the defect's structures in HSE06, on the same lattice but without dispersion forces. The perfect cell's atoms moved by up to 0.05 Å, which gained 0.10 eV, and the defect's structures were given the same moves beforehand. The valence-band top is the perfect cell's highest level, moved by r²SCAN's step from its k-point to the true top. The gap of 0.74 eV is HSE06's by our DFT code on r²SCAN's structure, less the 0.02 eV by which relaxing narrowed it at the cell's k-point. These values leave out spin–orbit coupling, which narrows the ground state's gap by 0.14 eV.", "With r²SCAN+rVV10, VASP also relaxed the states that are stable or nearly so in a larger supercell, of 100 atoms whose images lie 14.6 Å apart, and corrected them likewise. That changed their energies by +0.34 eV at +1 and +0.04 eV at −1. HSE06 wasn't run in that cell, and its energies at those charges are given the same changes.", "As the Fermi level rises through the gap, the defect's charge goes from +1 to −1. (+1/−1) lies 0.03 eV above the valence-band top and 0.71 eV below the conduction-band bottom. It takes more than one electron at once, but there the charge 0 lies 0.03 eV higher by a hydrogen-like estimate, so near that a negative U isn't shown.", "Counting from the valence-band top, the study from r²SCAN+rVV10's energies, in HSE06's gap of 0.76 eV on r²SCAN's structure, has (0/−1) shallow, under 0.01 eV from the valence-band top by a hydrogen-like model.", "At a charge of −1, it has 3 As at 2.44 to 2.54 Å, where Te had 3 As at 2.62 to 2.93 Å. At a charge of +1, it has 2 As at 2.46 to 2.64 Å and 1 Te at 2.65 Å, where Te had 3 As at 2.62 to 2.93 Å, and lies 0.6 Å off the site, and one Te atom has moved 0.8 Å towards the defect's site.", "In HSE06 some of the charge is in a band at a charge of 0, so that state is left out.", "The defect's own relaxation in HSE06 gained 0.05 eV at +1 and 0.01 eV at −1.", "The levels on the other sites are only for information, and are from r²SCAN+rVV10's energies in the first supercell, counted from HSE06's valence-band top. On Te3 it costs 0.11 eV less in mid-gap, and has (0/−1) shallow, under 0.01 eV from the valence-band top by a hydrogen-like model. On Te1 it costs as much in mid-gap, and has (+1/−1) at 0.02 eV, though that isn't settled. On Te1 the levels aren't settled, since at a charge of +3 the whole cell rearranged. Started from the same rearrangement, the perfect supercell gains nothing that matters in PBEsol, so the rearrangement is the defect's own, and reaches too far for this cell. So a lower state on another site may have been missed.", "These further numbers aren't settled. A state at a charge of 0 isn't counted, since some of the charge is in a band. If it is counted, then by HSE06's own states, at +1, 0 and −1, (+1/0) lies 0.00 eV above the valence-band top, and (0/−1) lies 0.07 eV above the valence-band top. The energy of so spread a hole depends on the cell. At its one k-point, the perfect crystal's highest filled level lies 0.13 eV below the valence-band top, and the hole gains up to 0.09 eV by exchange with itself.", "A charge of 0 came out stable in r²SCAN, and here its energy is only an estimate, so the level that skips it may be false.", "The level (+1/−1) lies so near the valence-band top that the charge +1 may not be stable."]}, "run_times": {"this_property": ["Our DFT code, r²SCAN single point, 2 runs (10 atoms): 6 s (40 k-points) and 16 s (120 k-points) on 4 vCPUs.", "Our DFT code, r²SCAN single point with band energies, 2 runs (10 atoms, 96 k-points): 3 s (bands at 26 k-points) and 3 s (bands at 141 k-points) on one H100 GPU.", "Our DFT code, r²SCAN single point with band energies, 2 runs (10 atoms, 96 k-points): 7 s (bands at 86 k-points) and 7 s (bands at 70 k-points) on 16 vCPUs (AMD EPYC).", "Our DFT code, r²SCAN single point with band energies (10 atoms, 81 k-points, bands at 4 k-points): 10 s on 4 vCPUs (Intel Xeon 6975P-C).", "Our DFT code, HSE06 single point with band energies (10 atoms, 60 k-points, bands at 12 k-points): 4.5 min on 16 vCPUs (AMD EPYC).", "Our DFT code, r²SCAN DFPT Γ-point phonons, permittivity and Born charges with their ground state (10 atoms, 120 k-points, 1,120-point k-mesh for the density and further k-points of its own for the field's response): 12 s on one H100 GPU.", "pydefect, finite-size charge corrections, 54 runs: 2 to 5 s each on 4 vCPUs, summing to 2.6 min.", "Its runs, timed or not, include those on the perfect crystal, and the semilocal search for the defect's structures."]}}